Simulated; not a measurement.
{"formula": "BaGe2F6", "space_group": "C2/c", "property": "band gap", "method": {"name": "HSE06, without phonons or spin–orbit coupling, but for the values that name the coupling", "program": "dft", "known_error": "In our tests on ten ionic halides to which it gave 4 to 6 eV, HSE06 was 1.1 to 2.6 eV narrower than the measured band gap."}, "notes": ["HSE06's band edges were sought on its k-mesh, at points where the ground state's bands lie at or near their edges, and where its own levels pointed to a narrower gap. So a place that symmetry doesn't fix is usually taken from those bands, and is only rough.", "Coordinates of k are in the reciprocal axes of the conventional cell."], "values": {"band_gap_eV": 5.74, "gap_type": "indirect", "valence_top_at": "Γ", "conduction_bottom_at": "near k = (0.07, 0.57, 0.26)", "least_direct_gap_eV": 5.87, "least_direct_gap_at": "near k = (0.27, 0, −0.21)", "band_gap_with_spin_orbit_eV": 5.73}, "structure": {"cell": {"a": 11.579, "b": 8.097, "c": 8.505, "beta": 126.75}, "sites": [["Ba", "4e", 0, 0.1492, 0.25], ["Ge", "8f", 0.1665, 0.3982, 0.7481], ["F", "8f", 0.1075, 0.3884, 0.1582], ["F", "8f", 0.141, 0.031, 0.0837], ["F", "8f", 0.1976, 0.3661, 0.5592]], "relaxed_in": "r²SCAN", "starting_structure": "a calculated one from the Alexandria database"}, "ground_state": {"method": "r²SCAN", "program": "dft", "energy_above_hull_meV_per_atom": 60, "band_gap_eV": 5.0, "magnetic_order": "none"}, "notes_on_the_results": {"notes": ["The gap with spin–orbit coupling is HSE06's, less the 0.01 eV that the coupling takes from the gap in r²SCAN on this structure."]}, "run_times": {"this_property": ["HSE06 single point with band energies (18 atoms, 16 k-points, bands at 5 k-points): 21 s on 16 vCPUs (AMD EPYC).", "r²SCAN+SOC single point with band energies (18 atoms, 32 k-points, with a search for the band edges over many further k-points): 18 s on 16 vCPUs (AMD EPYC).", "Together these used 10 vCPU-minutes.", "Of these, the runs added for a study of the band edges with spin–orbit coupling (methods run: r²SCAN+SOC) used 4.8 vCPU-minutes.", "A calculation may also rest on runs that weren't added for it."]}}